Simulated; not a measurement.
{"formula": "Ti3Pd2Zn", "space_group": "Pmmm", "property": "electric field gradients and quadrupole couplings", "method": {"name": "r²SCAN", "program": "our DFT code", "known_error": "In our tests on 74 crystals, none a known magnet or with a U, 83 quadrupole couplings lay typically 10% from the measured ones, but small ones can be far off, and in four salts with nearly degenerate d orbitals Fe's Mössbauer splittings were mostly 1.6 to 3 times too large."}, "notes": ["The gradients are for atoms at rest. Vzz is the tensor's principal value of largest size. A coupling is the size of eQVzz/h, for the isotope's tabulated quadrupole moment Q (Stone, IAEA, INDC(NDS)-0833, 2021). A site's number counts its element's sites in the structure's order.", "The gradient at Pd is what is left of large parts that cancel. In our repeats of gradients over 0.3 × 10²¹ V/m² that passed our other checks, our DFT code's and VASP's sizes differed by over a quarter at 3 of 36 sites of Pd and 12 of 55 of Pt.", "The gradients are those of the magnetic state, whose order, uneven filling of the orbitals or slight distortion can give a site a gradient or an asymmetry that the structure's symmetry forbids. Where it makes a site's atoms differ, the largest is given. An NQR line leaves out the hyperfine field of that order, which would split it.", "The remaining notes are on the crystal's structure and ground state.", "r²SCAN can give a metal moments that are too large, or that the real one lacks, and can choose the wrong order."], "caution": "Some of these results are doubtful; see the notes after them.", "structure": {"cell": {"a": 2.825, "b": 3.887, "c": 8.421}, "sites": [["Ti", "1a", 0, 0, 0], ["Ti", "2q", 0, 0, 0.3347], ["Pd", "2t", 0.5, 0.5, 0.1694], ["Zn", "1h", 0.5, 0.5, 0.5]], "relaxed_in": "r²SCAN", "starting_structure": "a calculated one from the Alexandria database"}, "values": {"sites": {"Ti1": {"Vzz_1e21_V_per_m2": 1.23, "asymmetry": 0.36, "isotope": "49Ti", "quadrupole_coupling_size_MHz": 7.32, "highest_NQR_line_MHz": 1.55}, "Ti2": {"Vzz_1e21_V_per_m2": 1.13, "asymmetry": 0.1, "isotope": "49Ti", "quadrupole_coupling_size_MHz": 6.75, "highest_NQR_line_MHz": 1.45}, "Pd": {"Vzz_1e21_V_per_m2": 1.04, "asymmetry": 0.33, "isotope": "105Pd", "quadrupole_coupling_size_MHz": 16.6, "highest_NQR_line_MHz": 4.89}, "Zn": {"Vzz_1e21_V_per_m2": -4.46, "asymmetry": 0.29, "Vzz_axis": "along b", "isotope": "67Zn", "quadrupole_coupling_size_MHz": 13.2, "highest_NQR_line_MHz": 3.88}}}, "ground_state": {"method": "r²SCAN", "program": "our DFT code", "energy_above_hull_meV_per_atom": 45, "magnetic_order": "antiferromagnetic"}, "notes_on_the_results": {"notes": ["At Ti1, Ti2 and Pd, a coarser mesh of k-points may change the gradient by up to a quarter, or by 0.04 × 10²¹ V/m² where it is small.", "The remaining notes are on the crystal's structure and ground state.", "The crystal's relaxation began in space group P4/mmm with 6 atoms in the primitive cell, and didn't keep that symmetry."]}, "run_times": {"this_property": ["Our DFT code, r²SCAN single point with electric field gradients, 2 runs (12 atoms, spin-polarised): 35 s (1,020 k-points) and 45 s (500 k-points) on 16 vCPUs."]}}